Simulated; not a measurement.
{"material": "amorphous Y₀.₈Pr₀.₂O₁.₅ on monolayer MoS₂", "family": "amorphous insulators on monolayer channels", "design": {"channel": "MoS2", "host": "Y", "guest": "Pr", "share": 0.2, "nitrogen": 0}, "what": "one periodic stack of amorphous Y₀.₈Pr₀.₂O₁.₅ and monolayer MoS₂, with two interfaces", "formula": "Mo12Pr9Y35H8O70S24", "method": "A stack is periodic, with one perfect trigonal prismatic sheet of 12 formula units between the two faces of a film of the insulator. The film was melted and quenched alone by the learned potential PET-MAD, with every mass set to 25 u, and four hydrogens on each face, which extra anions balance (two H₂O in an oxide). Restraints kept it within 21 Å, the anions apart, and each hydrogen on an anion near its face. That potential, with D3's dispersion, laid the sheet on the film and set the stack's height. Then r²SCAN+rVV10 relaxed its atoms for up to about eight steps at Γ, and r²SCAN at one other k-point lined up the sheet and the film's middle by the potentials at their atoms. The insulator's edges are medians over 6 cells of the glass alone, which PET-MAD quenched and r²SCAN relaxed. They are from PBE0 with 1/ε∞ of exact exchange, in one snapshot of PET-MAD's zero-point and 300 K vibrations. The sheet is cut from the 2H crystal, as r²SCAN+rVV10 relaxes that. Its edges are the free sheet's in HSE06, each moved as spin–orbit coupling moves r²SCAN's. The code is our DFT code, but for the crystal, the spin–orbit shifts and the glass's ε∞, which are VASP's.", "check_against_measurements": {"summary": "This method failed its check, against 20 barriers for holes by photoemission on MoS₂ and WS₂ of one or more layers. A change of insulator was 1.31 eV off (root mean square), where 0.5 was allowed and predicting no change gives 1.28. The values were 1.0 eV off, and the worst, one each of TiO₂ and ZnO, 2.5 eV. Three changes of channel on silica were 0.95 eV off, against 0.57. Six conduction edges by internal photoemission were from 0.4 eV too low to 1.4 eV too high. These figures are from before hydrogen was tethered to the anions in the melt. The channel's gap, which the barrier for electrons subtracts, is unchecked, as are the density, the permittivity and the bonds.", "properties": {}}, "known_limit": "Where our DFT code holds a lanthanide's 4f shell in the core, it uses pslibrary's PAW files with an added f projector. That projector was set by agreement with VASP, so a repeat in VASP isn't wholly independent.", "caveats": ["The barriers rest on the dipoles of the film's faces, which the potential and the assumed amount of hydrogen set, and the standard errors leave that out. The potential feels no long-range field, and nothing keeps a film unpolarised. So a stack's barriers are for the film's middle, between faces whose own can differ by 2 eV. An insulator that is grown on a sheet may meet it quite differently, and its screening of the sheet's gap isn't included.", "A stack has a gap if r²SCAN gives it over 0.3 eV at its one k-point. The others are averaged in, and the mean is unsound if they are the majority.", "The learned potential treated Pr as La. DFT has Pr with its 4f shell in the core, so the edges leave out any 4f levels.", "By our own rule, a cell is partly crystallised if its cations' strongest Bragg peak is over half a perfect crystal's. Glassy ones have 0.15 to 0.4 of it, and some lie between.", "The hybrid's gaps of these glasses can miss those of real films by about 2 eV either way. Silica's is 9.9 eV against a measured 8.9 (Afanas'ev and Stesmans, 2000).", "The quick quench leaves defects in some films, such as molecules of water, or silicon with under four anions."], "this_stack": {"electron_barrier_ev": 3.778, "hole_barrier_ev": -0.435, "r2scan_gap_at_one_k_point_ev": 0.659}, "mean_of_all_stacks": {"electron_barrier_ev": 3.466, "hole_barrier_ev": -0.124, "percent_with_a_gap": 100.0}, "partly_crystallised": false, "strongest_bragg_peak_of_the_cations": 0.372, "closest_pair_across_without_hydrogen": {"atoms": "S–O", "angstrom": 2.82}, "hydrogens_on_no_anion": 0, "oxygens_with_two_or_more_hydrogens": 0, "quench_ps": 14.4, "structure_from_learned_potential": {"lattice_angstrom": [[11.0, 0.0, 0.0], [-5.5, 9.526, 0.0], [0.0, 0.0, 24.821]], "sites_fractional": [["Mo", 0.1823, 0.6768, 0.0631], ["S", 0.8476, 0.3416, 0.0001], ["S", 0.8465, 0.3428, 0.1261], ["Mo", 0.3473, 0.0097, 0.0624], ["S", 0.0141, 0.6746, 0.9998], ["S", 0.0141, 0.6792, 0.1223], ["Mo", 0.1799, 0.1748, 0.0631], ["S", 0.8464, 0.8432, 0.9991], ["S", 0.85, 0.8443, 0.1241], ["Mo", 0.3485, 0.5104, 0.0636], ["S", 0.0148, 0.177, 0.0004], ["S", 0.014, 0.1753, 0.126], ["Mo", 0.516, 0.8441, 0.0633], ["S", 0.1794, 0.5087, 0.0019], ["S", 0.1803, 0.5103, 0.126], ["Mo", 0.5147, 0.343, 0.0633], ["S", 0.1819, 0.0115, 0.9988], ["S", 0.1798, 0.0085, 0.1251], ["Mo", 0.6829, 0.6767, 0.0627], ["S", 0.3466, 0.3431, 0.0014], ["S", 0.3463, 0.3417, 0.1257], ["Mo", 0.8481, 0.01, 0.0625], ["S", 0.5161, 0.677, 0.0013], ["S", 0.5189, 0.6789, 0.1254], ["Mo", 0.6811, 0.1768, 0.0631], ["S", 0.3484, 0.8413, 0.0003], ["S", 0.3474, 0.8436, 0.1257], ["Mo", 0.8452, 0.5072, 0.0625], ["S", 0.5158, 0.1779, 0.0006], ["S", 0.5136, 0.1756, 0.1255], ["Mo", 0.0148, 0.8459, 0.0608], ["S", 0.6802, 0.5091, 0.0001], ["S", 0.6817, 0.5106, 0.1261], ["Mo", 0.0128, 0.3416, 0.0637], ["S", 0.681, 0.0104, 0.0003], ["S", 0.6832, 0.0119, 0.1254], ["O", 0.3886, 0.0139, 0.8829], ["Y", 0.1744, 0.9497, 0.8433], ["Pr", 0.0019, 0.8762, 0.4654], ["Y", 0.56, 0.8723, 0.6712], ["O", 0.8592, 0.4739, 0.5701], ["O", 0.1212, 0.8198, 0.2727], ["O", 0.7487, 0.0383, 0.5167], ["Pr", 0.4974, 0.6121, 0.8036], ["O", 0.3997, 0.2342, 0.2534], ["O", 0.0735, 0.1817, 0.6664], ["O", 0.0338, 0.899, 0.7687], ["Y", 0.1361, 0.0583, 0.6125], ["Y", 0.2884, 0.0168, 0.3058], ["O", 0.7945, 0.5623, 0.7011], ["O", 0.1311, 0.4208, 0.3044], ["Y", 0.1542, 0.5895, 0.8659], ["Y", 0.9043, 0.3528, 0.2784], ["O", 0.1844, 0.4627, 0.4843], ["O", 0.3472, 0.0654, 0.5795], ["O", 0.827, 0.5196, 0.292], ["Y", 0.8122, 0.9012, 0.7502], ["O", 0.992, 0.4719, 0.8036], ["O", 0.4781, 0.7422, 0.4382], ["O", 0.652, 0.9826, 0.7486], ["O", 0.0826, 0.6741, 0.7247], ["Y", 0.4807, 0.2415, 0.8241], ["O", 0.8216, 0.7887, 0.25], ["Y", 0.7524, 0.2335, 0.5553], ["O", 0.6155, 0.29, 0.5008], ["O", 0.5791, 0.8333, 0.8637], ["Y", 0.7068, 0.9339, 0.4406], ["Y", 0.6147, 0.0096, 0.3132], ["Y", 0.2685, 0.1778, 0.4023], ["O", 0.3274, 0.717, 0.7995], ["O", 0.2543, 0.7642, 0.4983], ["O", 0.8574, 0.1114, 0.2767], ["O", 0.2761, 0.1114, 0.6846], ["Y", 0.1712, 0.539, 0.7426], ["O", 0.2972, 0.4688, 0.694], ["O", 0.5265, 0.516, 0.3116], ["O", 0.8958, 0.3244, 0.4755], ["Y", 0.5031, 0.9523, 0.8127], ["O", 0.9258, 0.6309, 0.4709], ["Y", 0.1608, 0.3982, 0.6236], ["Y", 0.292, 0.8352, 0.5849], ["O", 0.671, 0.2145, 0.2813], ["O", 0.7402, 0.765, 0.4836], ["O", 0.214, 0.1306, 0.4832], ["Y", 0.203, 0.8954, 0.7139], ["O", 0.6667, 0.1296, 0.636], ["Pr", 0.2115, 0.2402, 0.7442], ["O", 0.7214, 0.6585, 0.5946], ["O", 0.0374, 0.5458, 0.2288], ["O", 0.1573, 0.639, 0.378], ["O", 0.5432, 0.3485, 0.6074], ["O", 0.0671, 0.7275, 0.8615], ["O", 0.3711, 0.5508, 0.2362], ["O", 0.7892, 0.9425, 0.6575], ["Y", 0.1122, 0.4262, 0.3951], ["Y", 0.7208, 0.5404, 0.5266], ["Y", 0.6051, 0.7074, 0.2639], ["O", 0.166, 0.1294, 0.3194], ["O", 0.8641, 0.7581, 0.3808], ["Y", 0.3958, 0.6271, 0.5113], ["O", 0.479, 0.3667, 0.7572], ["Pr", 0.8938, 0.6322, 0.7865], ["Y", 0.9638, 0.5847, 0.6473], ["O", 0.6653, 0.837, 0.3385], ["Y", 0.3302, 0.8373, 0.4139], ["O", 0.7437, 0.7228, 0.8051], ["O", 0.6586, 0.1999, 0.8269], ["Y", 0.2387, 0.3468, 0.8853], ["O", 0.4516, 0.1944, 0.3629], ["O", 0.9512, 0.2587, 0.5853], ["Y", 0.4802, 0.1552, 0.6515], ["O", 0.1976, 0.9407, 0.394], ["Pr", 0.2364, 0.6692, 0.2759], ["O", 0.2921, 0.3853, 0.383], ["Pr", 0.0277, 0.1982, 0.5071], ["Pr", 0.5921, 0.6013, 0.4042], ["Pr", 0.9267, 0.9472, 0.3258], ["O", 0.1616, 0.5972, 0.5933], ["Y", 0.9361, 0.6769, 0.2326], ["Y", 0.8708, 0.1737, 0.6773], ["Y", 0.7038, 0.2686, 0.4245], ["O", 0.2391, 0.4262, 0.8056], ["O", 0.3847, 0.8876, 0.3246], ["O", 0.3474, 0.0177, 0.7835], ["Y", 0.2912, 0.3603, 0.2949], ["O", 0.4919, 0.4247, 0.874], ["O", 0.5842, 0.7145, 0.7183], ["O", 0.528, 0.8563, 0.24], ["O", 0.0019, 0.4087, 0.6824], ["O", 0.6103, 0.0454, 0.4019], ["O", 0.9736, 0.9758, 0.5485], ["O", 0.69, 0.4535, 0.3934], ["O", 0.9424, 0.0431, 0.4202], ["O", 0.2316, 0.2795, 0.5733], ["O", 0.2412, 0.1746, 0.844], ["O", 0.0439, 0.3502, 0.8909], ["O", 0.4969, 0.7788, 0.583], ["O", 0.4982, 0.4904, 0.4945], ["Pr", 0.5861, 0.5291, 0.6702], ["Y", 0.406, 0.2658, 0.5334], ["Y", 0.043, 0.5433, 0.5139], ["O", 0.1036, 0.8266, 0.6273], ["O", 0.3847, 0.9114, 0.6679], ["Y", 0.7499, 0.8623, 0.5703], ["Y", 0.9194, 0.5964, 0.3771], ["O", 0.9394, 0.1445, 0.7677], ["O", 0.3453, 0.5827, 0.8993], ["O", 0.8962, 0.3719, 0.3665], ["Y", 0.8835, 0.2569, 0.8268], ["Y", 0.6025, 0.3585, 0.3093], ["H", 0.54, 0.8908, 0.2037], ["H", 0.345, 0.5403, 0.1987], ["H", 0.4161, 0.2361, 0.2153], ["H", 0.8496, 0.0801, 0.2399], ["H", 0.4125, 0.0188, 0.9203], ["H", 0.6668, 0.8576, 0.8806], ["H", 0.5477, 0.4677, 0.9056], ["H", 0.4287, 0.6743, 0.9035]]}, "structure_after_r2scan": {"lattice_angstrom": [[11.0, 0.0, 0.0], [-5.5, 9.526, 0.0], [0.0, 0.0, 24.821]], "sites_fractional": [["Mo", 0.1894, 0.6905, 0.0629], ["S", 0.857, 0.3576, 0.9992], ["S", 0.8547, 0.3568, 0.1261], ["Mo", 0.3559, 0.0246, 0.0619], ["S", 0.0225, 0.6895, 0.9991], ["S", 0.0231, 0.6933, 0.1236], ["Mo", 0.1886, 0.1907, 0.0626], ["S", 0.8552, 0.8581, 0.9982], ["S", 0.8579, 0.8592, 0.1246], ["Mo", 0.3556, 0.5255, 0.0628], ["S", 0.0227, 0.1923, 0.9996], ["S", 0.0223, 0.19, 0.1259], ["Mo", 0.5235, 0.858, 0.0627], ["S", 0.1866, 0.5229, 0.0005], ["S", 0.1882, 0.5246, 0.1262], ["Mo", 0.5228, 0.358, 0.0626], ["S", 0.1901, 0.0257, 0.9983], ["S", 0.1888, 0.0236, 0.1249], ["Mo", 0.6908, 0.692, 0.0623], ["S", 0.3554, 0.3588, 0.0001], ["S", 0.3552, 0.3575, 0.1254], ["Mo", 0.8564, 0.0246, 0.062], ["S", 0.5232, 0.6913, 0.0], ["S", 0.5251, 0.6921, 0.1255], ["Mo", 0.6896, 0.1917, 0.0622], ["S", 0.3561, 0.8558, 0.9997], ["S", 0.356, 0.8585, 0.1254], ["Mo", 0.8558, 0.5232, 0.0625], ["S", 0.5236, 0.1928, 0.9994], ["S", 0.5221, 0.1906, 0.1253], ["Mo", 0.0228, 0.8589, 0.0608], ["S", 0.6898, 0.5243, 0.9996], ["S", 0.6899, 0.525, 0.1259], ["Mo", 0.0217, 0.3575, 0.0634], ["S", 0.689, 0.0244, 0.9991], ["S", 0.6909, 0.0259, 0.1252], ["O", 0.394, 0.016, 0.8836], ["Y", 0.1807, 0.9492, 0.8421], ["Pr", 0.9978, 0.8669, 0.4668], ["Y", 0.5621, 0.8712, 0.6702], ["O", 0.8616, 0.4712, 0.571], ["O", 0.1105, 0.8056, 0.2736], ["O", 0.7537, 0.0395, 0.5169], ["Pr", 0.4961, 0.6044, 0.7979], ["O", 0.3907, 0.2308, 0.2531], ["O", 0.0784, 0.1803, 0.6644], ["O", 0.0394, 0.8947, 0.7695], ["Y", 0.1403, 0.0561, 0.6114], ["Y", 0.2771, 0.0082, 0.3065], ["O", 0.7983, 0.5564, 0.7018], ["O", 0.1191, 0.4143, 0.3053], ["Y", 0.159, 0.5885, 0.8641], ["Y", 0.8933, 0.3443, 0.2794], ["O", 0.1869, 0.4649, 0.4847], ["O", 0.3488, 0.0629, 0.5788], ["O", 0.8183, 0.5107, 0.2925], ["Y", 0.8116, 0.8959, 0.7489], ["O", 0.9918, 0.4717, 0.8041], ["O", 0.4716, 0.74, 0.4418], ["O", 0.6522, 0.9727, 0.7507], ["O", 0.0893, 0.6743, 0.7243], ["Y", 0.4851, 0.2415, 0.8219], ["O", 0.81, 0.7809, 0.2487], ["Y", 0.7568, 0.231, 0.556], ["O", 0.6195, 0.286, 0.5027], ["O", 0.5733, 0.815, 0.8641], ["Y", 0.7036, 0.9306, 0.4418], ["Y", 0.6046, 0.0041, 0.3155], ["Y", 0.2441, 0.1619, 0.4021], ["O", 0.3288, 0.7126, 0.8], ["O", 0.2263, 0.7726, 0.4973], ["O", 0.8472, 0.1028, 0.2802], ["O", 0.282, 0.1118, 0.6845], ["Y", 0.1713, 0.5355, 0.7419], ["O", 0.3005, 0.4651, 0.6956], ["O", 0.5161, 0.5086, 0.3137], ["O", 0.9033, 0.3228, 0.4738], ["Y", 0.5059, 0.947, 0.8136], ["O", 0.9139, 0.6183, 0.4704], ["Y", 0.1663, 0.3978, 0.6229], ["Y", 0.293, 0.8321, 0.5835], ["O", 0.6588, 0.2062, 0.2808], ["O", 0.7363, 0.7639, 0.4839], ["O", 0.2096, 0.1195, 0.4843], ["Y", 0.2093, 0.8957, 0.7129], ["O", 0.6703, 0.1277, 0.6362], ["Pr", 0.2122, 0.2385, 0.7427], ["O", 0.7145, 0.6545, 0.5945], ["O", 0.0249, 0.5343, 0.2249], ["O", 0.149, 0.6311, 0.3784], ["O", 0.5431, 0.3464, 0.6055], ["O", 0.0755, 0.7291, 0.8646], ["O", 0.3613, 0.55, 0.2386], ["O", 0.791, 0.9416, 0.6574], ["Y", 0.0979, 0.4149, 0.3977], ["Y", 0.7182, 0.5309, 0.5288], ["Y", 0.5955, 0.7018, 0.2678], ["O", 0.1524, 0.1193, 0.3161], ["O", 0.8492, 0.7466, 0.3816], ["Y", 0.4014, 0.6123, 0.5129], ["O", 0.4813, 0.3731, 0.7575], ["Pr", 0.9042, 0.638, 0.7857], ["Y", 0.9686, 0.5835, 0.6475], ["O", 0.6576, 0.8316, 0.3411], ["Y", 0.3199, 0.829, 0.4161], ["O", 0.7449, 0.7191, 0.8049], ["O", 0.6607, 0.1949, 0.8274], ["Y", 0.2414, 0.3449, 0.883], ["O", 0.43, 0.1844, 0.3622], ["O", 0.9556, 0.2591, 0.5858], ["Y", 0.4826, 0.1525, 0.6492], ["O", 0.1766, 0.9267, 0.3915], ["Pr", 0.222, 0.6586, 0.2817], ["O", 0.2708, 0.3685, 0.3837], ["Pr", 0.0292, 0.1944, 0.5079], ["Pr", 0.5965, 0.6011, 0.4053], ["Pr", 0.9178, 0.94, 0.3276], ["O", 0.1654, 0.5967, 0.5927], ["Y", 0.9252, 0.6669, 0.234], ["Y", 0.8768, 0.1734, 0.6759], ["Y", 0.7058, 0.2657, 0.4264], ["O", 0.2352, 0.4244, 0.8066], ["O", 0.3751, 0.88, 0.3263], ["O", 0.355, 0.017, 0.7835], ["Y", 0.2787, 0.3518, 0.2968], ["O", 0.49, 0.422, 0.8735], ["O", 0.5876, 0.7111, 0.7158], ["O", 0.5246, 0.8533, 0.241], ["O", 0.0068, 0.4079, 0.6821], ["O", 0.6078, 0.0436, 0.4029], ["O", 0.9741, 0.9713, 0.549], ["O", 0.6819, 0.4427, 0.3937], ["O", 0.9455, 0.0403, 0.4199], ["O", 0.2368, 0.2823, 0.5712], ["O", 0.2462, 0.1733, 0.8422], ["O", 0.0427, 0.345, 0.8924], ["O", 0.4953, 0.7766, 0.5821], ["O", 0.5002, 0.4835, 0.4926], ["Pr", 0.5892, 0.5222, 0.6705], ["Y", 0.4058, 0.2591, 0.531], ["Y", 0.0438, 0.543, 0.5142], ["O", 0.1071, 0.8264, 0.6282], ["O", 0.389, 0.9123, 0.6668], ["Y", 0.7509, 0.8601, 0.5703], ["Y", 0.9118, 0.5907, 0.3783], ["O", 0.944, 0.1443, 0.7661], ["O", 0.3431, 0.5799, 0.9045], ["O", 0.8862, 0.3656, 0.3662], ["Y", 0.8854, 0.2552, 0.8252], ["Y", 0.5907, 0.3498, 0.3117], ["H", 0.532, 0.8934, 0.2059], ["H", 0.3249, 0.5412, 0.2027], ["H", 0.4179, 0.2337, 0.216], ["H", 0.8334, 0.0651, 0.2441], ["H", 0.4212, 0.0223, 0.9207], ["H", 0.6659, 0.8321, 0.8729], ["H", 0.5582, 0.4844, 0.8992], ["H", 0.4318, 0.6681, 0.8992]]}, "definitions": "The barrier for holes is the channel's valence edge less the insulator's, and that for electrons is the insulator's conduction edge less the channel's. By our own rule, the glass's valence edge passes over one filled level for every 20 anions, which in oxides usually puts it 0.2 to 0.7 eV under the highest, and with nitrogen can put it further. Its conduction edge passes over up to as many empty levels that are spread over fewer than ten atoms.", "run_times": ["r²SCAN and HSE06 on the channel in our DFT code, 2 runs (3 to 12 atoms): 8 to 30 s each on 16 vCPUs (AMD EPYC, Intel Xeon).", "melt, quench and vibrations of the glass with PET-MAD, 6 runs (100 atoms): 2,038 to 2,684 s each on 4 vCPUs (AMD EPYC).", "r²SCAN relaxation of the glass in our DFT code, 6 runs (100 atoms): 202 to 702 s each on 16 vCPUs (AMD EPYC).", "levels of the glass in our DFT code, once with HSE06 and twice with dielectric-dependent PBE0, 6 runs (100 atoms): 234 to 413 s each on 16 vCPUs (AMD EPYC, Intel Xeon).", "melt and quench of the film with PET-MAD, 16 runs (122 atoms): 1,255 to 2,001 s each on 4 vCPUs (AMD EPYC).", "relaxation of the sheet on the film with PET-MAD and D3, 16 runs (158 atoms): 314 to 650 s each on 4 vCPUs (AMD EPYC, Intel Xeon).", "r²SCAN+rVV10 relaxation of the stack in our DFT code, 15 runs (158 atoms): 95 to 262 s each on 16 vCPUs (AMD EPYC, Intel Xeon).", "r²SCAN+rVV10 relaxation of the stack in our DFT code, with no result as it stopped with an error, 2 runs: 25 to 27 s each on 16 vCPUs (AMD EPYC)."]}